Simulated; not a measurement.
{"formula": "Cs2HgSn3Se8", "space_group": "P2_12_12_1", "property": "the gap and the moments in a hybrid functional", "method": {"name": "a hybrid functional, starting from the crystal as relaxed in r²SCAN+rVV10", "program": "dft", "settings": {"hybrid": "PBE0"}, "run_in": "PBE0", "as_run": ["The DFT code calculated the crystal as relaxed in r²SCAN+rVV10, with no atom moved, in PBE0, which has 25% exact exchange at every range, with the rest of exchange and correlation from PBE."], "in_general": "Bands and any moments are made self-consistent in the hybrid from the ground state's magnetic order, with atoms held and without spin–orbit coupling. The less a crystal screens, the more exact exchange it needs. In our tests against 125 nonmagnetic solids' measured gaps, HSE06 was mostly nearer where PBE0 gave under 5 eV, which averaged 0.5 too wide. PBE0 was nearer above. Beyond 6.5 eV both fell short. The DFT code gives the levels and the moments, and our own scripts find the band edges among them."}, "notes": ["The DFT code calculated the crystal as relaxed in r²SCAN+rVV10, with no atom moved, in PBE0, which has 25% exact exchange at every range, with the rest of exchange and correlation from PBE."], "structure": {"cell": {"a": 7.962, "b": 12.639, "c": 18.569}, "sites": [["Cs", "4a", 0.2394, 0.1851, 0.1577], ["Cs", "4a", 0.2493, 0.119, 0.5487], ["Hg", "4a", 0.016, 0.9972, 0.3464], ["Sn", "4a", 0.0091, 0.4787, 0.6537], ["Sn", "4a", 0.2329, 0.4245, 0.9843], ["Sn", "4a", 0.2396, 0.4425, 0.3237], ["Se", "4a", 0.0068, 0.117, 0.9494], ["Se", "4a", 0.0144, 0.1077, 0.7379], ["Se", "4a", 0.0263, 0.8744, 0.2286], ["Se", "4a", 0.0357, 0.8666, 0.4594], ["Se", "4a", 0.2359, 0.6347, 0.1593], ["Se", "4a", 0.2347, 0.6236, 0.955], ["Se", "4a", 0.2393, 0.8584, 0.8509], ["Se", "4a", 0.2428, 0.6419, 0.354]], "relaxed_in": "r²SCAN+rVV10", "starting_structure": "a measured one from the Crystallography Open Database"}, "values": {"band_gap_by_PBE0_in_eV": 2.52}, "notes_on_the_results": {"notes": ["Band gap (PBE0): 2.52 eV, direct, at Γ. r²SCAN+rVV10's own gap is 1.40 eV, and direct."]}, "run_times": {"this_calculation": ["PBE0 single point with band energies (56 atoms, 4 k-points, bands at 1 k-point): 2.4 min on 32 vCPUs (AMD EPYC)."]}}